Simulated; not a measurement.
{"formula": "Sc(OH)I2·5H2O", "space_group": "P-1", "property": "orbital make-up of the electronic states", "method": {"name": "r²SCAN+rVV10, with Löwdin's projections of the states", "program": "our DFT code", "known_error": "In our tests on 61 crystals, our DFT code and VASP agreed within 0.05 eV on a centre and 1 point on a share nine times in ten, but another choice of orbitals often changes a share by 10 to 60% of itself, and typically moves a centre by 0.1 eV, or by 0.3 for an early metal's d and 0.7 for a metal's p."}, "notes": ["Our DFT code projects the states on free atoms' orbitals, made orthogonal by Löwdin's method, and our own script averages over energy, so counts and shares are approximate.", "A shell's centre is the mean energy of the middle 80% of its filled states, over all its element's atoms, and its marks are the means around their 10% and 90% points. Its count includes its share of the bonds, so a formally empty shell has one too.", "What a shell has below the lowest energy that is counted, as in the 2s bands of N, O and F, is left out, so its count can be short.", "Energies are from the valence-band top, and states are counted down to −12 eV. A shell may have gaps between its marks, so its centre is a mean and needn't be a level. Weight in a distant band can pull a mark far out, and the centre too.", "The shares of the highest filled and the lowest empty state are means over any states that are degenerate with them. Those within 0.3 eV can differ, since a flatter band nearby can outweigh that state.", "The rest of the states lies in shells that aren't named, such as most elements' outer s, or in no orbital, as between the atoms. Most metals' empty p shells aren't projected on, so their neighbours' counts and shares take in part of that weight.", "The d shell of Sc is wide enough to take in part of the neighbours' states, so its weight in the filled states can be too high.", "These states are calculated without spin–orbit coupling, which would split I 5p.", "The remaining notes are on the crystal's structure and ground state.", "In a crystal of molecules, the gap in r²SCAN+rVV10 was typically 35 to 45% narrower than by G₀W₀ in our tests.", "With spin–orbit coupling a gap in r²SCAN+rVV10 is usually too narrow, so it needn't be nearer the real one than the gap without."], "caution": "The crystal's structure or ground state is in some doubt; see the notes after the results.", "values": {"filled_shells": {"Sc 3d": {"electrons_per_atom": 1.1, "centre_eV": -4.61, "lower_mark_eV": -7.0, "upper_mark_eV": -2.6}, "O 2p": {"electrons_per_atom": 5.0, "centre_eV": -5.14, "lower_mark_eV": -8.7, "upper_mark_eV": -2.4}, "H 1s": {"electrons_per_atom": 0.4, "centre_eV": -7.93, "lower_mark_eV": -9.6, "upper_mark_eV": -3.7}, "I 5p": {"electrons_per_atom": 5.6, "centre_eV": -0.89, "lower_mark_eV": -1.4, "upper_mark_eV": -0.3}}, "shares_within_0.3_eV_of_the_valence_band_top_percent": {"I 5p": 93, "O 2p": 3, "H 1s": 2, "the rest": 1}, "shares_within_0.3_eV_of_the_conduction_band_bottom_percent": {"Sc 3d": 90, "O 2p": 4, "H 1s": 3, "the rest": 3}, "shares_of_the_highest_filled_state_percent": {"I 5p": 93, "O 2p": 4, "H 1s": 2, "the rest": 1}, "shares_of_the_lowest_empty_state_percent": {"Sc 3d": 70, "H 1s": 12, "O 2p": 5, "the rest": 14}}, "structure": {"cell": {"a": 7.752, "b": 8.583, "c": 8.92, "alpha": 73.9, "beta": 65.57, "gamma": 76.67}, "sites": [["Sc", "2i", 0.0402, 0.1573, 0.3312], ["O", "2i", 0.0709, 0.9044, 0.4104], ["O", "2i", 0.0444, 0.92, 0.839], ["O", "2i", 0.1055, 0.3518, 0.097], ["O", "2i", 0.1221, 0.3512, 0.3972], ["O", "2i", 0.2376, 0.6862, 0.6312], ["O", "2i", 0.3458, 0.0935, 0.2079], ["H", "2i", 0.1329, 0.8296, 0.3331], ["H", "2i", 0.1185, 0.8452, 0.9029], ["H", "2i", 0.089, 0.0259, 0.8079], ["H", "2i", 0.1584, 0.4518, 0.0786], ["H", "2i", 0.1631, 0.3178, 0.9887], ["H", "2i", 0.1649, 0.3228, 0.4915], ["H", "2i", 0.2485, 0.5682, 0.6728], ["H", "2i", 0.1865, 0.4439, 0.3191], ["H", "2i", 0.3524, 0.7064, 0.5303], ["H", "2i", 0.4379, 0.1673, 0.1274], ["H", "2i", 0.4193, 0.9886, 0.2346], ["I", "2i", 0.2927, 0.687, 0.0867], ["I", "2i", 0.326, 0.2486, 0.7003]], "relaxed_in": "r²SCAN+rVV10", "starting_structure": "a calculated one from the Materials Project"}, "ground_state": {"method": "r²SCAN+rVV10", "program": "our DFT code", "energy_above_hull_meV_per_atom": 0, "magnetic_order": "none"}, "notes_on_the_results": {"notes": ["The remaining notes are on the crystal's structure and ground state.", "The crystal's relaxation moved far from the starting structure."]}, "run_times": {"this_property": ["Our DFT code, r²SCAN+rVV10 single point with density of states (40 atoms, 48 k-points, 392-point k-mesh for the density of states): 93 s on 16 vCPUs (AMD EPYC)."]}}